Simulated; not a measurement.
{"step": "WCl6* + Si(CH3)3* → WCl5* + SiCl(CH3)3*", "face": "W(110)", "about": "Part of a network of reactions for the thermal atomic layer deposition of W on itself. The slab was cut from the crystal at rev-vdW-DF2's lattice (a = 3.172 Å), and is 6.7 Å thick, with its lowest 50% of atoms held. In rev-vdW-DF2's tests of this slab with Cl, CO and an adatom, a finer k-mesh than the energies' moved an energy of adsorption by up to 0.04 eV (2.1%), a wider cell (where the site was the same) by 0.010 eV (0.5%), and more held layers by 0.02 eV (0.8%), where the percentages are of those energies' mean size.", "method": "Plane-wave PAW DFT in our DFT code. rev-vdW-DF2 made the structures and vibrations, from starts that learned potentials proposed, and r²SCAN+rVV10, optB88-vdW and RPBE are single points on those structures. optB88-vdW is close kin to rev-vdW-DF2, so their agreement shows little, and RPBE has no dispersion, so it binds large fragments too weakly. A star marks what is adsorbed. Each fragment is alone in its cell on a clean face, where a film that grows is crowded and rough. Energies are electronic, with no zero-point energy unless they say so. The slab is W64, with its lowest 32 atoms held, in a cell of 1.14 nm² by 25 Å, with a dipole correction. Its k-mesh is 3×3 for structures and 3×3 for energies, which are extrapolated from a Gaussian smearing of 0.2 eV. Each energy had a search for lower electronic states. rev-vdW-DF2's also tested for a magnet, and the other methods have spin only where it found one. Reactants and products are each at their lowest found, and apart, from runs that aren't among those timed here. For a metal complex that any cycle doses, a whole silane, H2, O2, O3 and N2O, that is only among the forms in which it lands from the gas.", "search": "The learned potential PET-MAD began 36 scans and 80 guesses with the bonds half made, and refined the lowest.", "known_errors": ["Against 9 binding energies of H, O and small molecules on Ru, Rh and Ir, derived from measurements, the mean absolute error was 0.33 eV (29% of the mean size) in rev-vdW-DF2, 0.49 (43%) in r²SCAN+rVV10, 0.33 (29%) in optB88-vdW and 0.29 (25%) in RPBE. In rev-vdW-DF2, all of them were too strong. RPBE's error is mostly that of NH₃ and two alkanes, which it binds too weakly or not at all. In rev-vdW-DF2, 7 differences between them of over 0.2 eV (0.61 on average) were 25% off, and 100% had the right sign. So rev-vdW-DF2 missed our pass mark (0.2 eV and 25%, with differences under 50% off and 85% right in sign). Trends between faces are barely tested. No measured case had a halogen, a precursor or a large ligand, or was on Mo or a compound.", "In all 26 whole reactions that were checked against tabulated enthalpies (of metal halides, carbonyls and RuO₄), all four methods put the way from the gaseous precursor to the film too far uphill, by a mean 1.6 to 1.9 eV a molecule (47% to 57% of the mean size). Their spread doesn't show this error, and how it's shared among the steps is unknown.", "A random 162 steps were searched again on PET-MAD alone, about three times as hard and from another seed. In rev-vdW-DF2 its top was over 0.1 eV lower (about 14% of a typical barrier) in 24, and that much higher in 11. Only 10 of the lower ones were converged saddles that lead to the products, and those were at most 0.5 eV lower.", "As a test of the program alone, VASP made r²SCAN+rVV10 single points on the same structures for 1099 steps of smaller fragments without spin. Its barriers differed from our DFT code's by a mean 0.004 eV (0.6% of their mean size), and by at most 0.03."], "outcome": "Its barrier is unknown, which doesn't show that the step is slow. The search with the potential found no path from these reactants to these products.", "reaction_energy_eV": {"rev-vdW-DF2": -2.45, "r²SCAN+rVV10": -2.31, "optB88-vdW": -2.45, "RPBE": -2.28, "range": "0.17 eV, 7% of their mean size (0.14 eV without RPBE)", "signs": "agree"}, "notes": ["WCl6* is taken as it lands from the gas, with no full bond from its W to the slab. A form with one may be much lower, and may be the one in which it lands on another face.", "SiCl(CH3)3* is taken as it lands from the gas, with no full bond from its Si to the slab. A form with one may be much lower, and may be the one in which it lands on another face."], "run_times": ["a search for a fragment's poses with the learned potential PET-MAD (107 atoms): 858 s on 16 vCPUs (AMD EPYC).", "a search for a step's saddles with the learned potential PET-MAD (120 atoms): 2,141 s on 16 vCPUs (Intel Xeon)."]}